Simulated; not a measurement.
{"formula": "TiAl", "space_group": "P4/mmm", "property": "relaxed structure and ground state", "method": {"name": "rVV10", "program": "VASP 6.6.1", "in_general": "The crystal is relaxed with density functional theory in VASP, a plane-wave PAW code, using rVV10, a nonlocal van der Waals functional, with spin. DFT starts from a learned potential's guess (PET-MAD or PET-OMat) where that lies near the starting structure, and from the starting structure too where the guess goes far. A few collinear magnetic orders are tried wherever a moment survives, and the relaxation keeps the starting symmetry unless such an order lowers it. All this is at 0 K, for perfectly ordered crystals, without zero-point energy, spin–orbit coupling or a Hubbard U. VASP gives the energies, forces and stresses, and our own optimiser moves the atoms and the cell, with the stress corrected for the finite cutoff."}, "values": {"volume_Å3_per_atom": 16.19, "density_g_per_cm3": 3.84, "formation_energy_eV_per_atom": -0.404, "band_gap_eV": 0.0, "magnetic_order": "none"}, "structure": {"cell": {"a": 2.822, "c": 4.066}, "sites": [["Ti", "1a", 0, 0, 0], ["Al", "1d", 0.5, 0.5, 0.5]], "relaxed_in": "rVV10", "starting_structure": "a calculated one from the Materials Project", "before_relaxation": {"space_group": "P4/mmm", "cell": {"a": 2.811, "c": 4.066}, "sites": [["Ti", "1a", 0, 0, 0], ["Al", "1d", 0.5, 0.5, 0.5]]}}, "notes_on_the_results": {"notes": ["Relaxed TiAl: space group P4/mmm, 2 atoms in the primitive cell, 16.19 Å³ per atom, 3.84 g/cm³", "Neighbours: Ti has 4 Ti at 2.82 Å and 8 Al at 2.85 Å [cuboctahedron]. Al has 4 Al at 2.82 Å and 8 Ti at 2.85 Å [cuboctahedron].", "Formation energy: −0.404 eV per atom, from hcp Ti (space group P6_3/mmc) and fcc Al (space group Fm-3m).", "Magnetism: no moments. No lower state came from starting with parallel or opposed spins.", "Band gap (rVV10): none, so it is a metal. The density of states at the Fermi level, averaged over about 0.1 eV, is 0.91 per eV per atom."]}, "run_times": {"this_calculation": ["VASP, rVV10 single point, 9 runs (light settings): from 12 s (2 atoms, 1,210 k-points) to 65 s (2 atoms, 150 k-points, spin-polarised) on 16 vCPUs, summing to 4.2 min.", "The learned potential PET-OMat, finite-difference Hessian to precondition DFT's relaxation, 2 runs (2 atoms): 9 to 11 s each on 4 vCPUs (AMD EPYC).", "VASP, rVV10 relaxation, 2 runs (2 atoms, 4 steps): 65 s (1,372 k-points) and 98 s (3,388 k-points) on 16 vCPUs.", "VASP, rVV10 single point with band energies (2 atoms, 1,372 k-points, bands at 298 k-points): 24 s on 16 vCPUs (Intel Xeon).", "Together these used 2.0 vCPU-hours."]}}